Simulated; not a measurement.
{"material": "amorphous Sn₄₆Ga₃₄In₂₀ oxide", "nominal_atomic_percent": {"Ga": 12.45, "In": 7.33, "O": 63.37, "Sn": 16.85}, "how_its_cells_were_made": "The learned potential PET-MAD-S 1.6 cooled 6 melts of about 101 atoms (starting temperature 3400 to 3900 K) at 75 to 86 K/ps, with its pressure corrected to DFT's, to 45% of their starting temperature, and then to 300 K in a few ps. VASP, in r²SCAN+rVV10 without spin, then relaxed each glass's atoms and volume at 0 K. Springs kept the hot anions from pairing. So fast a quench leaves more disorder than a real glass has, and the composition may really crystallise or unmix.", "cell": "Number 4 of 6. One cell's values scatter about the glass's.", "atoms_in_the_cell": {"Ga": 12, "In": 8, "O": 64, "Sn": 17}, "structure": {"method": "A learned potential's quench, last relaxed in r²SCAN+rVV10 by our DFT code.", "cubic_cell_side_angstrom": 10.826, "positions_angstrom": {"Ga": [[2.49, 6.09, 4.72], [4.07, 3.21, 9.32], [1.16, 0.7, 3.82], [9.85, 0.9, 6.43], [8.11, 9.5, 10.39], [3.07, 9.17, 10.76], [5.5, 0.56, 10.45], [2.6, 8.0, 7.72], [6.2, 2.71, 4.5], [8.74, 7.48, 8.01], [4.14, 0.08, 6.16], [10.29, 9.97, 1.6]], "In": [[6.55, 2.16, 7.57], [0.21, 8.6, 5.56], [0.14, 3.69, 4.46], [8.05, 4.79, 2.1], [10.76, 4.56, 10.35], [5.33, 5.85, 3.89], [5.97, 10.66, 2.96], [4.73, 5.34, 7.13]], "O": [[5.84, 10.51, 7.04], [8.39, 6.0, 4.14], [2.74, 10.08, 1.52], [4.1, 4.22, 0.05], [6.32, 3.98, 3.02], [5.12, 9.03, 2.06], [0.85, 4.25, 8.57], [10.76, 2.39, 10.65], [9.63, 10.66, 10.81], [6.63, 5.66, 0.33], [7.78, 8.71, 1.25], [7.26, 0.26, 9.97], [4.3, 7.11, 8.07], [4.19, 7.37, 0.23], [9.55, 9.93, 6.0], [8.03, 1.99, 1.35], [3.68, 9.38, 7.17], [0.91, 8.85, 7.55], [3.81, 4.82, 5.19], [0.07, 8.43, 0.81], [6.68, 8.26, 9.76], [8.03, 2.82, 9.0], [3.84, 4.99, 2.52], [10.34, 1.4, 4.67], [7.12, 3.53, 5.89], [0.96, 5.61, 3.84], [3.74, 7.39, 4.36], [7.17, 1.2, 3.99], [9.72, 7.05, 6.44], [1.18, 5.5, 0.84], [7.24, 8.36, 7.21], [4.34, 10.39, 4.34], [2.5, 2.07, 9.51], [2.2, 7.86, 9.64], [6.58, 6.82, 2.59], [1.47, 3.74, 6.09], [3.41, 3.71, 7.67], [9.82, 4.4, 6.19], [2.56, 2.43, 1.41], [4.48, 2.41, 3.72], [6.15, 6.1, 5.8], [9.3, 6.46, 1.8], [0.42, 0.69, 2.07], [10.32, 8.14, 3.59], [8.01, 5.76, 8.03], [9.01, 10.34, 2.84], [1.81, 6.66, 6.43], [5.29, 1.25, 1.32], [2.59, 1.21, 6.39], [1.52, 10.32, 10.09], [1.82, 2.39, 3.92], [9.41, 3.44, 3.14], [1.62, 9.8, 4.29], [7.12, 9.1, 4.27], [8.85, 4.32, 0.11], [10.49, 6.57, 9.01], [5.05, 1.96, 6.03], [5.76, 4.21, 8.54], [4.56, 9.88, 9.87], [10.76, 1.45, 7.84], [8.04, 0.97, 6.69], [2.31, 7.42, 2.17], [5.21, 1.79, 9.16], [9.25, 8.9, 9.05]], "Sn": [[0.23, 5.61, 7.24], [8.03, 5.33, 5.94], [3.24, 2.83, 5.31], [7.53, 9.95, 6.02], [8.86, 1.68, 10.43], [4.36, 3.05, 1.85], [8.31, 7.83, 3.16], [6.1, 7.6, 0.8], [0.35, 8.68, 9.55], [3.13, 5.88, 0.91], [1.55, 1.21, 0.32], [5.42, 8.83, 8.22], [0.37, 6.87, 2.23], [7.37, 4.69, 9.61], [8.96, 1.49, 3.03], [1.59, 2.5, 7.78], [3.3, 9.03, 3.16]]}}, "density": {"method": "The volume that VASP's r²SCAN+rVV10 gave after the learned potential's quench.", "known_error": "It was 4% from the measured density (root mean square) in 45 oxide glasses and dense films.", "g_per_cm3": 6.28}, "thermal_conductivity": {"method": "Calculated by the harmonic theory of Allen and Feldman, in r²SCAN+rVV10 without spin, by our plane-wave PAW DFT code. That relaxed the cell's atoms again at its volume, to 0.003 eV/Å, and found its force constants by perturbation theory, at 500 eV and Γ. They were interpolated to 4×4×4 wavevectors, with the long-ranged forces of the Born charges. A mode's diffusivity sums its couplings to the others by the heat flux, and we gave that sum's delta function a Gaussian's standard deviation of 1.1 meV, which is four spacings of the lower half of the modes. The modes have Bose–Einstein statistics, and the structure is frozen at every temperature. Anharmonicity, the long free paths of sound waves, any electrons' heat and a film's interfaces are left out.", "known_error": "It usually reads low, and it failed its check on films. For about 55 bulk oxide glasses at room temperature, it gave a median 0.8 of the measured value, and 0.65 to 1.1 for eight in ten. About a quarter of those were measured as diffusivities, which we multiplied by our own heat capacities. For 19 oxide and nitride films the median was 0.8 too, but that range was 0.5 to 1.6, and it predicted the changes between one laboratory's films no better than assuming none. In–Zn and In–Ga–Zn oxides read 0.45 to 0.75, and no oxide of Hf or Zr could be checked. Other temperatures are nearly unchecked, and the cold values can be much lower still, as Si₃N₄'s was at 100 K.", "at_300_k_w_per_m_k": 0.81, "along_x_y_and_z_at_300_k_w_per_m_k": [0.881, 0.783, 0.766], "by_temperature_w_per_m_k": {"100 K": 0.445, "150 K": 0.59, "200 K": 0.69, "250 K": 0.76, "300 K": 0.81, "400 K": 0.871, "500 K": 0.905, "600 K": 0.926}}, "dielectric_response": {"method": "Perturbation theory in r²SCAN+rVV10 by our DFT code, on a shifted 2×2×2 mesh, with the ions' part from the harmonic modes at Γ. One soft mode can dominate that part in a cell.", "known_error": "These weren't themselves checked against measurements. In 356 oxide cells both constants were a median 2% above those of a method in VASP, whose static constant erred by about 25% against measured oxides. That one was 1.6 to 1.8 times too high for five of nine films with much La or Zr, and only 0.4 to 0.6 of the four highest measured constants, those of Nb₂O₅, SrTa₂O₆, LaLuO₃ and a bismuth borate.", "electronic_dielectric_constant": 4.18, "static_dielectric_constant": 18.8, "mean_born_charges_e": {"Ga": 2.98, "In": 3.39, "O": -2.06, "Sn": 4.07}}, "run_times": ["r²SCAN+rVV10 relaxation, perturbation theory with a field and Allen–Feldman sums in our DFT code (101 atoms): 745 s on 16 vCPUs (AMD EPYC)."]}